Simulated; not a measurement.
{"formula": "BiP3O9", "space_group": "P2_1/c", "property": "orbital make-up of the electronic states", "method": {"name": "r²SCAN, with Löwdin's projections of the states", "program": "our DFT code", "known_error": "In our tests on 61 crystals, our DFT code and VASP agreed within 0.05 eV on a centre and 1 point on a share nine times in ten, but another choice of orbitals often changes a share by 10 to 60% of itself, and typically moves a centre by 0.1 eV, or by 0.3 for an early metal's d and 0.7 for a metal's p."}, "notes": ["Our DFT code projects the states on free atoms' orbitals, made orthogonal by Löwdin's method, and our own script averages over energy, so counts and shares are approximate.", "A shell's centre is the mean energy of the middle 80% of its filled states, over all its element's atoms, and its marks are the means around their 10% and 90% points. Its count includes its share of the bonds, so a formally empty shell has one too.", "Energies are from the valence-band top, and states are counted down to −12 eV, or −17 for Bi 6s. A shell may have gaps between its marks, so its centre is a mean and needn't be a level. Weight in a distant band can pull a mark far out, and the centre too.", "The shares of the highest filled and the lowest empty state are means over any states that are degenerate with them. Those within 0.3 eV can differ, since a flatter band nearby can outweigh that state.", "The rest of the states lies in shells that aren't named, such as most elements' outer s, or in no orbital, as between the atoms.", "These states are calculated without spin–orbit coupling, which would split Bi 6p.", "The remaining notes are on the crystal's structure and ground state.", "With spin–orbit coupling a gap in r²SCAN is usually too narrow, so it needn't be nearer the real one than the gap without."], "caution": "Some of these results are doubtful; see the notes after them.", "structure": {"cell": {"a": 7.19, "b": 6.946, "c": 13.769, "beta": 93.43}, "sites": [["Bi", "4e", 0.242, 0.1366, 0.0677], ["P", "4e", 0.234, 0.6859, 0.3637], ["P", "4e", 0.2939, 0.1023, 0.3235], ["P", "4e", 0.2943, 0.6079, 0.1588], ["O", "4e", 0.0869, 0.6113, 0.4273], ["O", "4e", 0.189, 0.5946, 0.8428], ["O", "4e", 0.1978, 0.5866, 0.2602], ["O", "4e", 0.207, 0.0343, 0.5886], ["O", "4e", 0.2162, 0.1786, 0.228], ["O", "4e", 0.2838, 0.2312, 0.4083], ["O", "4e", 0.2981, 0.6863, 0.6307], ["O", "4e", 0.4299, 0.6596, 0.4032], ["O", "4e", 0.4991, 0.5302, 0.1898]], "relaxed_in": "r²SCAN", "starting_structure": "a measured one from the Crystallography Open Database"}, "values": {"filled_shells": {"Bi 6s": {"electrons_per_atom": 1.9, "centre_eV": -7.34, "lower_mark_eV": -10.2, "upper_mark_eV": -0.9}, "Bi 6p": {"electrons_per_atom": 1.1, "centre_eV": -4.97, "lower_mark_eV": -6.7, "upper_mark_eV": -1.6}, "P 3p": {"electrons_per_atom": 1.1, "centre_eV": -5.91, "lower_mark_eV": -10.2, "upper_mark_eV": -2.0}, "O 2p": {"electrons_per_atom": 5.0, "centre_eV": -3.05, "lower_mark_eV": -7.7, "upper_mark_eV": -0.8}}, "shares_within_0.3_eV_of_the_valence_band_top_percent": {"O 2p": 86, "Bi 6s": 8, "Bi 6p": 2, "P 3p": 1, "the rest": 3}, "shares_within_0.3_eV_of_the_conduction_band_bottom_percent": {"Bi 6p": 66, "O 2p": 7, "P 3p": 4, "the rest": 23}, "shares_of_the_highest_filled_state_percent": {"O 2p": 80, "Bi 6s": 13, "Bi 6p": 3, "P 3p": 1, "the rest": 3}, "shares_of_the_lowest_empty_state_percent": {"Bi 6p": 65, "P 3p": 5, "O 2p": 5, "the rest": 24}}, "ground_state": {"method": "r²SCAN", "program": "our DFT code", "energy_above_hull_meV_per_atom": 0, "magnetic_order": "none"}, "notes_on_the_results": {"notes": ["What a shell has below the lowest energy that is counted, as in the 2s bands of N, O and F, is left out, so its count can be short. That limit may run through a band here, so the marks and centres of P 3p may depend on it.", "The remaining notes are on the crystal's structure and ground state.", "The ground state's band edges weren't searched for again with spin–orbit coupling, so its gap with that may be too wide.", "Without spin–orbit coupling, a wide gap in r²SCAN of an oxide of Bi is typically within about 10% of the measured edge of absorption."]}, "run_times": {"this_property": ["Our DFT code, r²SCAN single point with density of states (52 atoms, 48 k-points, 256-point k-mesh for the density of states): 2.0 min on 16 vCPUs (AMD EPYC)."]}}